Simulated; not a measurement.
{"formula": "ScTiFeSi2", "space_group": "C2/m", "property": "magnetic moments under pressure", "method": {"name": "r²SCAN, from cells of slightly less and more volume with the shape and atoms relaxed, at 0 K", "program": "dft", "known_error": "In our tests of r²SCAN on three strongly magnetic metals, the net moment's fall with pressure was within 12% of the measured one in two of them, but three times too small in YFe₂, and in 29 crystals whose d ln m/d ln V was 1 or more, another meta-GGA found no magnetic order in half, and typically differed by a factor of two in the rest."}, "notes": ["The remaining notes are on the crystal's structure and ground state.", "r²SCAN puts the magnetic metals Cr, Fe and Co too low in energy beside many of their compounds, so one that has been made can seem unstable, most of all where that element is among its competing phases.", "r²SCAN can give a metal moments that are too large, or that the real one lacks, and can choose the wrong order."], "values": {"log_moment_slope_with_log_volume": 5.24, "hydrostatic_bulk_modulus_GPa": 123}, "structure": {"cell": {"a": 9.524, "b": 3.915, "c": 9.31, "beta": 119.56}, "sites": [["Sc", "4i", 0.0061, 0, 0.1786], ["Ti", "4i", 0.1768, 0, 0.5982], ["Fe", "4i", 0.2795, 0, 0.1293], ["Si", "4i", 0.3495, 0, 0.9251], ["Si", "4i", 0.4795, 0, 0.6174]], "relaxed_in": "r²SCAN", "starting_structure": "a calculated one from the Open Quantum Materials Database"}, "ground_state": {"method": "r²SCAN", "program": "dft", "energy_above_hull_meV_per_atom": 93, "magnetic_order": "antiferromagnetic"}, "notes_on_the_results": {"notes": ["With 2% less and more volume (steps of 0.02 in ln V), and the shape and atoms relaxed, in the same magnetic order, the pressure changes by +2.56 and −2.36 GPa, which is a bulk modulus of 123 GPa. Each 1% of volume changes a by 0.35%, b by 0.32% and c by 0.35%, and the angles too.", "The integral of the spin density's size, which is 0.41 μB per atom, changes by −11.01% when squeezed and by +9.94% when stretched, so d ln m/d ln V is 5.24."]}, "run_times": {"this_property": ["r²SCAN relaxation in a fixed cell, 7 runs (10 atoms, 675 k-points, spin-polarised): from 78 s (2 steps) to 2.9 min (5 steps) on 16 vCPUs (Intel Xeon), summing to 16 min."]}}